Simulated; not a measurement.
{"material": "amorphous In₁₃Se₈₇", "family": "selector and phase-change alloys", "design": {"base": "Se", "second": "In", "second_percent": 13, "third": null, "third_percent": 0, "fourth": null, "fourth_percent": 0}, "nominal_atomic_percent": {"In": 13.0, "Se": 87.0}, "method": "One cell of this glass, which learned potentials quenched from the melt and DFT then relaxed. One cell's values scatter about the glass's. The melts were cooled under a load, which was chosen to bring six trial glasses near their measured densities. So fast a quench leaves more disorder than a real glass has, and the composition may really crystallise or unmix. VASP then calculated the cells in r²SCAN+rVV10 at one k-point, without spin. A cell counts as relaxed if no force is over 0.15 eV/Å. A learned potential proposes how the ions follow a strain or a field, and directions in which it slides are pinned. That can leave one cell's modulus a fifth too high. The moduli are Voigt's averages, an upper bound. Neighbours are counted within 0.4 Å of the sum of their covalent radii but not across four-membered rings, and their means are over the atoms. The mean bond length averages each kind of bond's median. The formation energy is from the elements' crystals and molecules, whose runs had their own cutoff and k-meshes, with no correction. The electrons' responses are plain r²SCAN's. The spectrum is of independent electrons on a finer mesh, with the empty bands raised by HSE06's shift. Tauc's line is fitted where α is 100,000 to 400,000 per cm. The index is at 1550 nm, from that spectrum alone. The index leaves out the defects' absorption, below the Tauc gap or under 0.25 eV in r²SCAN. A nearly gapless cell's index can be a fifth from the others'.", "check_against_measurements": {"summary": "Against measurements on chalcogenide films and glasses, this method's mean error, and its root-mean-square error in a change, were: density 3% low and 4% (32 cases, and 1 with no value); Young's modulus 14% low and 20% (32 cases); index 7% high and 11% (18 cases); dielectric constant κ 4% high and 24% (8 cases, and 2 with no value); Tauc gap 22% low and 29% (27 cases). Over amorphous materials of all sorts, they were 1% high and 2% for 50 bond lengths, and 1% high and 13% for 53 coordination numbers. Between like materials the Tauc gap did no better than predicting no change. There were too few cases to judge dielectric constant κ. No formation energy or thermal conductivity was compared.", "properties": {"density": {"bar": "met", "least_change_taken_as_resolved": "10%"}, "Young's modulus": {"bar": "missed, with an error in a change of 20%, against a bar of 13% and 44% for predicting no change", "least_change_taken_as_resolved": "22%"}, "refractive index": {"bar": "missed, with an error in a change of 11%, against a bar of 3.5% and 22% for predicting no change", "least_change_taken_as_resolved": "13%"}, "mean bond length": {"bar": "missed, with an error in a change of 2.7% among films, against a bar of 2% and 22% for predicting no change", "least_change_taken_as_resolved": "4%"}, "mean coordination number": {"bar": "missed, with an error in a change of 13% (15% among films), against a bar of 10% and 69% for predicting no change", "least_change_taken_as_resolved": "17%"}}, "failed": {"Tauc gap, between like materials": "an error in a change of 29%, against a bar of 9% and 24% for predicting no change"}}, "atoms_in_the_cell": {"In": 12, "Se": 85}, "density_g_per_cm3": 4.663, "youngs_modulus_gpa": 16.643, "mean_coordination": 2.474, "mean_bond_length_angstrom": 2.497, "formation_energy_ev_per_atom": -0.081, "bulk_modulus_gpa": 13.486, "shear_modulus_gpa": 6.429, "failures": [], "structure_from_the_learned_potential": {"cubic_cell_side_angstrom": 14.22, "positions_angstrom": {"In": [[12.544, 1.456, 9.134], [12.355, 11.376, 4.895], [1.061, 13.037, 9.15], [1.697, 9.594, 4.134], [11.675, 4.319, 6.757], [12.585, 7.376, 5.312], [0.187, 5.092, 10.044], [3.591, 6.671, 7.217], [3.434, 12.637, 5.425], [14.172, 0.485, 5.898], [5.737, 10.744, 8.13], [5.736, 10.443, 3.748]], "Se": [[8.732, 12.965, 8.221], [1.174, 13.268, 1.415], [6.831, 1.704, 6.113], [0.469, 3.39, 1.41], [13.374, 13.695, 12.162], [14.01, 6.556, 0.974], [7.255, 7.567, 9.013], [11.692, 10.57, 13.116], [13.909, 3.393, 8.027], [2.336, 10.333, 6.612], [5.764, 6.192, 3.911], [2.015, 3.599, 13.917], [2.893, 5.594, 0.781], [0.55, 0.867, 10.833], [6.578, 5.27, 9.208], [8.67, 4.394, 8.647], [6.037, 12.104, 5.849], [1.853, 5.694, 4.146], [13.096, 4.554, 12.16], [7.001, 8.148, 3.715], [1.203, 10.788, 10.376], [11.494, 10.391, 7.143], [2.845, 2.709, 8.636], [10.092, 9.658, 2.666], [7.693, 7.977, 0.146], [10.802, 4.583, 0.784], [1.818, 7.433, 11.857], [2.356, 0.029, 7.278], [5.894, 2.726, 1.574], [11.151, 3.178, 2.824], [7.682, 3.208, 2.964], [4.956, 1.17, 11.244], [11.685, 6.643, 1.316], [4.345, 9.086, 6.422], [11.971, 6.888, 7.858], [2.319, 13.702, 13.603], [11.105, 4.426, 10.886], [10.164, 11.789, 3.584], [1.182, 6.388, 6.336], [4.486, 12.412, 9.741], [5.608, 11.742, 14.215], [8.315, 10.698, 8.696], [9.194, 5.37, 6.564], [14.016, 7.406, 8.974], [9.338, 13.36, 13.563], [13.439, 9.189, 3.669], [3.369, 11.227, 3.001], [1.708, 9.676, 0.462], [4.529, 13.891, 0.082], [5.925, 3.145, 12.218], [2.749, 4.403, 10.32], [12.669, 4.951, 4.456], [11.256, 9.562, 11.066], [10.442, 7.464, 11.755], [3.04, 7.523, 3.306], [5.67, 5.511, 6.156], [7.966, 1.205, 4.151], [10.075, 8.063, 4.529], [4.229, 0.371, 3.823], [9.575, 11.053, 14.015], [1.274, 2.616, 4.925], [5.055, 1.979, 9.062], [5.453, 8.772, 10.065], [11.648, 1.024, 5.076], [9.447, 9.506, 6.407], [0.257, 8.228, 13.377], [10.624, 1.842, 7.016], [8.156, 7.872, 12.023], [4.421, 6.584, 13.604], [0.022, 11.285, 0.929], [13.137, 1.3, 13.69], [6.991, 11.862, 1.85], [10.253, 1.309, 1.632], [12.934, 13.343, 8.009], [12.321, 0.184, 1.328], [10.627, 2.124, 10.724], [3.447, 10.904, 11.166], [8.139, 13.48, 11.606], [7.236, 2.256, 13.861], [6.56, 5.959, 0.379], [0.295, 12.636, 4.389], [3.87, 6.674, 9.842], [4.647, 2.138, 5.266], [1.933, 1.995, 2.802], [10.015, 13.32, 10.112]]}}, "structure_relaxed_by_dft": {"cubic_cell_side_angstrom": 14.229, "positions_angstrom": {"In": [[12.879, 1.305, 9.175], [12.007, 11.329, 4.749], [1.47, 12.916, 8.983], [1.206, 10.584, 4.749], [11.881, 4.252, 6.862], [12.545, 7.445, 5.465], [0.311, 4.93, 10.063], [3.414, 6.907, 7.309], [3.979, 13.306, 5.144], [14.127, 0.495, 5.803], [5.552, 10.897, 8.297], [5.743, 10.606, 3.933]], "Se": [[8.886, 12.865, 8.235], [1.287, 13.219, 1.121], [6.889, 2.15, 6.163], [0.272, 3.137, 1.064], [13.615, 13.453, 11.95], [14.036, 6.429, 1.004], [7.209, 7.648, 8.778], [11.568, 10.59, 13.253], [14.156, 3.276, 7.98], [1.807, 10.227, 7.258], [5.075, 6.516, 3.854], [1.946, 3.594, 13.759], [2.902, 5.455, 0.785], [0.864, 0.741, 10.774], [6.419, 5.338, 9.08], [8.553, 4.389, 8.558], [6.233, 12.226, 6.004], [1.616, 5.783, 4.195], [13.177, 4.37, 12.16], [6.646, 8.207, 3.379], [0.868, 10.867, 10.542], [11.447, 10.288, 7.092], [3.113, 2.616, 8.749], [9.84, 9.432, 2.687], [7.663, 7.807, 14.196], [10.834, 4.506, 0.711], [1.881, 7.42, 11.855], [2.465, 0.097, 6.985], [7.117, 2.004, 1.476], [11.28, 3.039, 2.68], [7.36, 3.937, 2.891], [5.188, 1.279, 11.524], [11.723, 6.56, 1.331], [3.954, 9.406, 6.623], [11.929, 6.785, 8.021], [2.617, 13.889, 13.494], [11.161, 4.254, 10.919], [9.699, 11.556, 3.611], [1.007, 6.398, 6.479], [4.149, 12.371, 10.036], [5.388, 11.437, 0.175], [8.131, 10.711, 8.91], [9.228, 5.402, 6.622], [13.992, 7.297, 9.12], [9.004, 13.249, 13.594], [13.451, 9.204, 3.735], [3.271, 11.397, 3.377], [1.83, 9.473, 0.657], [4.703, 13.737, 0.264], [6.086, 3.257, 12.502], [2.91, 4.344, 10.39], [12.57, 5.016, 4.489], [11.398, 9.464, 11.206], [10.657, 7.345, 11.872], [2.863, 7.582, 3.482], [5.465, 5.796, 6.139], [8.592, 2.971, 4.591], [9.924, 7.908, 4.639], [4.751, 0.9, 3.49], [9.353, 10.936, 13.954], [1.232, 2.547, 4.704], [5.307, 1.879, 9.242], [5.54, 8.741, 10.103], [11.547, 1.008, 5.101], [9.361, 9.348, 6.509], [0.365, 8.15, 13.527], [10.713, 1.84, 7.143], [8.33, 7.606, 11.912], [4.324, 6.566, 13.576], [0.214, 11.245, 0.566], [12.255, 0.734, 13.131], [6.921, 11.811, 1.887], [10.417, 1.043, 1.674], [13.218, 13.241, 7.921], [12.411, 14.147, 1.188], [10.804, 1.924, 10.63], [3.126, 10.541, 11.186], [8.246, 13.485, 11.446], [8.033, 2.528, 13.61], [6.499, 5.814, 0.237], [14.074, 12.774, 4.032], [3.914, 6.715, 9.884], [4.876, 2.598, 5.138], [1.749, 1.913, 2.544], [10.229, 13.128, 10.106]]}}, "run_times": ["melt and quench on a learned NEP in LAMMPS, and an anneal on PET-MAD-S 1.6, 6 runs (97 to 104 atoms): 755 to 1,123 s each on 4 vCPUs (AMD EPYC).", "r²SCAN+rVV10 relaxation in VASP, 6 runs (97 to 104 atoms): 704 to 2,275 s each on 16 vCPUs (AMD EPYC).", "r²SCAN response to a field in VASP, 2 runs (104 atoms): 1,308 to 2,778 s each on 16 vCPUs (Intel Xeon).", "r²SCAN+rVV10 force constants in VASP, 2 runs (104 atoms): 449 to 860 s each on 16 vCPUs (AMD EPYC, Intel Xeon).", "r²SCAN+rVV10 elastic constants in VASP, 6 runs (97 to 104 atoms): 731 to 2,009 s each on 16 vCPUs (AMD EPYC, Intel Xeon).", "HSE06 levels in VASP, 4 runs (97 to 104 atoms): 174 to 334 s each on 16 vCPUs (AMD EPYC, Intel Xeon).", "r²SCAN optical spectrum in VASP, 4 runs (97 to 104 atoms): 519 to 743 s each on 16 vCPUs (AMD EPYC).", "r²SCAN response to a field in VASP, with no result, 2 runs: 59 to 63 s each on 16 vCPUs (AMD EPYC, Intel Xeon)."]}